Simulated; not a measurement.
{"series": "Core levels of the products of the adsorption of OHx on amorphous SiO₂ with 4.1 Si–CH₃ per nm²", "what_changes": "the number of H", "about": "These values are gathered from the members' own records, and the series may have further members that aren't given here. A pair of members is compared in the methods that have both. The methods disagree on it if two put it in opposite orders, each by more than any stated margin, and it's otherwise too close to tell if one is within that margin. Signs are counted likewise. A percentage is null where the mean size is within the margin. Agreement between methods doesn't show that they're right.", "quantities": [{"quantity": "O 1s binding energy from the clean face's vacuum level, in eV", "methods_and_checks": ["Plane-wave PAW DFT in VASP 6.6.1, as the difference of total energies with and without a core hole, corrected on a surface for the hole's periodic images. Each functional takes the same structure, which r²SCAN+rVV10 in our DFT code relaxed, mostly from a learned potential's proposal. Each element's binding energies are tied to one measured line, so the functionals' agreement on their size shows little, and it's their changes between members that test them. The runs have a frozen core, and on our test molecules r²SCAN's 2p shifts of Al, Si, P and S were on average 6 to 7% larger than all-electron PySCF's, by up to 0.6 eV, and some metals' were off by as large a share or more. A small shift whose initial- and final-state parts nearly cancel can be off by a larger one. A member with unlike atoms of an element gives the sort that its note names. Unless the quantity names an element, that atom can be of another element from one member to the next, as the one that binds comes first. Outside metals each face has its own zero, its vacuum level, so a change of binding energy between faces includes that of their potentials, and spectra wouldn't show it as it stands. Members can differ in their site and coverage, and their own records have the known errors."], "members": [{"member": "O", "note": "1s of O, bonded to C and Si of the surface; its sort is unchecked against measurements", "r²SCAN": 537.27, "HSE06": 537.23, "PBEsol": 537.32}, {"member": "OH", "note": "1s of O in OH, bonded to H, and to Si of the surface; its sort is unchecked against measurements", "r²SCAN": 537.77, "HSE06": 537.72, "PBEsol": 537.69}], "agreement": {"margin": 0.1, "all methods": {"on_each_member's_sign": {"agree": 2, "disagree": 0}, "on_each_pair's_order": {"agree": 1, "disagree": 0}}, "HSE06 against r²SCAN": {"on_each_member's_sign": {"agree": 2, "disagree": 0}, "on_each_pair's_order": {"agree": 1, "disagree": 0}, "mean_difference": -0.045, "mean_absolute_difference_as_percent_of_the_mean_size": 0.0, "mean_absolute_difference_in_changes_between_members_as_percent_of_their_mean_size": 2.0}, "PBEsol against r²SCAN": {"on_each_member's_sign": {"agree": 2, "disagree": 0}, "on_each_pair's_order": {"agree": 1, "disagree": 0}, "mean_difference": -0.015, "mean_absolute_difference_as_percent_of_the_mean_size": 0.0, "mean_absolute_difference_in_changes_between_members_as_percent_of_their_mean_size": 26.0}}}, {"quantity": "shift from the substrate's own line, of a surface atom that the species has changed, in eV", "methods_and_checks": ["Plane-wave PAW DFT in VASP 6.6.1, as the difference of total energies with and without a core hole, corrected on a surface for the hole's periodic images. Each functional takes the same structure, which r²SCAN+rVV10 in our DFT code relaxed, mostly from a learned potential's proposal. Each element's binding energies are tied to one measured line, so the functionals' agreement on their size shows little, and it's their changes between members that test them. The runs have a frozen core, and on our test molecules r²SCAN's 2p shifts of Al, Si, P and S were on average 6 to 7% larger than all-electron PySCF's, by up to 0.6 eV, and some metals' were off by as large a share or more. A small shift whose initial- and final-state parts nearly cancel can be off by a larger one. A member with unlike atoms of an element gives the sort that its note names. Unless the quantity names an element, that atom can be of another element from one member to the next, as the one that binds comes first. Outside metals each face has its own zero, its vacuum level, so a change of binding energy between faces includes that of their potentials, and spectra wouldn't show it as it stands. Members can differ in their site and coverage, and their own records have the known errors."], "members": [{"member": "O", "note": "2p3/2 of surface Si bonded to 2 O and C, and to O of the species; its sort is unchecked against measurements", "r²SCAN": -1.0, "HSE06": -0.99, "PBEsol": -0.91}, {"member": "OH", "note": "2p3/2 of surface Si bonded to 2 O and C, and to O of the species; its sort is unchecked against measurements", "r²SCAN": -0.63, "HSE06": -0.62, "PBEsol": -0.55}], "agreement": {"margin": 0.1, "all methods": {"on_each_member's_sign": {"agree": 2, "disagree": 0}, "on_each_pair's_order": {"agree": 1, "disagree": 0}}, "HSE06 against r²SCAN": {"on_each_member's_sign": {"agree": 2, "disagree": 0}, "on_each_pair's_order": {"agree": 1, "disagree": 0}, "mean_difference": 0.01, "mean_absolute_difference_as_percent_of_the_mean_size": 1.2, "mean_absolute_difference_in_changes_between_members_as_percent_of_their_mean_size": 0.0}, "PBEsol against r²SCAN": {"on_each_member's_sign": {"agree": 2, "disagree": 0}, "on_each_pair's_order": {"agree": 1, "disagree": 0}, "mean_difference": 0.085, "mean_absolute_difference_as_percent_of_the_mean_size": 10.4, "mean_absolute_difference_in_changes_between_members_as_percent_of_their_mean_size": 2.7}}}]}